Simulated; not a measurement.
{"formula": "TlFe3(SO4)2(OH)6", "space_group": "R-3m", "property": "magnetic ordering temperature, exchange couplings and magnons", "method": {"name": "r²SCAN+U (U = 2.5 eV on Fe) fit to collinear orders' energies, with a classical Monte Carlo", "program": "The DFT code and UppASD 6.0.2", "known_error": "On oxides and fluorides with a U it was mostly too low, and came within a quarter of the measured ordering temperature for 7 of 9 in our first test but only 1 of 11 in a second, where it gave 0.1 to 2 times the measured one, and it was far too high for a ferromagnetic iodide."}, "notes": ["These values belong to the calculated collinear order, which may well not be the real one, and another order would have others.", "The couplings are from the energies of collinear orders, with the relaxed crystal held. 14 runs were made, in cells of up to 52 atoms. The k-meshes have 24 to 50 points. The order's distortion, which is averaged out of the structure, is left out of these runs too. It lowers the calculated order, so the model can understate that order's stability and its ordering temperature.", "The model leaves out anisotropy, which can hold a collinear order against a small gain.", "The Curie–Weiss temperature is much rougher than an ordering temperature, and can have the wrong sign where couplings compete.", "A coupling's neighbours are the number of such pairs that an atom of its first site has, on average.", "With the same couplings, quantum spins S would have mean-field and Curie–Weiss temperatures (S + 1)/S times as large as these classical ones.", "With a U the couplings and magnons may still be too strong. Classical spins order too low, which can hide that in the temperature.", "The values leave out spin–orbit coupling.", "The remaining notes are on the crystal's structure and ground state.", "In our tests on oxides, the gap in r²SCAN with a U missed measured ones by 0.5 eV on average, and was about as often too wide as too narrow.", "r²SCAN+U can choose the wrong magnetic order, or give one to a crystal that really has none."], "caution": "Some of these results are doubtful; see the notes after them.", "values": {"curie_temperature_K": null, "mean_field_temperature_K": null, "curie_weiss_temperature_K": -421, "model_keeps_the_order": false, "magnon_bandwidth_meV": null, "mean_spins_with_what_they_induce_μB": {"Fe": 5.0}, "chief_couplings": [{"pair": "Fe–Fe", "distance_Å": 3.68, "neighbours": 4, "spins": "67% opposed", "J_meV": -26.2}, {"pair": "Fe–Fe", "distance_Å": 6.38, "neighbours": 4, "spins": "67% opposed", "J_meV": -0.6}, {"pair": "Fe–Fe", "distance_Å": 7.26, "neighbours": 4, "spins": "parallel", "J_meV": -0.05}, {"pair": "Fe–Fe", "distance_Å": 7.37, "neighbours": 4, "spins": "parallel", "J_meV": -0.35}, {"pair": "Fe–Fe", "distance_Å": 7.37, "neighbours": 2, "spins": "parallel", "J_meV": -0.07}]}, "measured": ["Measured: Curie-Weiss temperature -813 K (jarosite).", "Measured: Curie-Weiss temperature -838 K (jarosite)."], "structure": {"cell": {"a": 7.365, "c": 17.638}, "sites": [["Tl", "3a", 0, 0, 0], ["Fe", "9d", 0.5, 0, 0.5], ["H", "18h", 0.1382, 0.8618, 0.5557], ["S", "6c", 0, 0, 0.3053], ["O", "6c", 0, 0, 0.3882], ["O", "18h", 0.1097, 0.8903, 0.7235], ["O", "18h", 0.1281, 0.8719, 0.1373]], "relaxed_in": "r²SCAN+U (U = 2.5 eV on Fe)", "starting_structure": "a measured one from the Crystallography Open Database"}, "ground_state": {"method": "r²SCAN+U", "program": "dft", "energy_above_hull_meV_per_atom": 0, "magnetic_order": "ferrimagnetic", "kind_of_order_is_decided_in_this_method": false}, "notes_on_the_results": {"notes": ["They are fitted to E = −Σ J e·e over pairs of unit vectors, so a positive J favours parallel spins. There are 7 couplings, out to 7.4 Å, which take in those of longer bonds. Of the couplings, 2 are too small to tell from none, and taken as none. The fit misses the energies by 0.04 meV per spin, where those energies span 72 meV per spin.", "All of one atom's couplings add up to: Fe +34.0 meV. In such a sum each counts as positive where it favours this order. In the model, parallel spins lie 71 meV per spin above this order, with the structure held.", "Cooled in UppASD, the model ends in a spiral or canted state, 9.1 meV per spin below this order. That gain is 34.9% of the cooled state's energy. In that state the Fe–Fe pairs at 3.68 Å that are parallel in this order have a mean cosine of −0.50, and the Fe–Fe pairs at 3.68 Å that are opposed in this order have a mean cosine of −0.50.", "In a classical Monte Carlo (UppASD) the cooled state orders at 13 K, against 202 K in mean field. Since that state isn't the collinear order that was calculated, neither of its temperatures is given as a value. In one direction its order has next to no stiffness, since its layers or chains are hardly coupled or since couplings cancel, and a lone layer or chain of such spins never quite orders. So the Monte Carlo's figure is only an estimate: the temperature at which the order spreads across the finite sample that was simulated, or across one of its layers. Whether and where the real crystal orders would depend on its anisotropy and on quantum fluctuations, which are left out. In a ferrimagnet the Curie–Weiss temperature describes only the susceptibility far above the transition, and says little about the transition itself.", "The remaining notes are on the crystal's structure and ground state.", "The crystal's relaxation began in space group R32 with 26 atoms in the primitive cell, and ended within 0.03 Å of the higher symmetry of space group R-3m.", "The magnetic order is undecided, since the lowest states are too close to rank with confidence.", "The gap depends on the order: in r²SCAN+U and on the same k-points, another state, with opposed spins and no net moment, has a gap that is 0.17 eV wider.", "A non-collinear magnetic order, of which none was calculated, is likely to be lower.", "In its magnetic order, a distortion shifts atoms by up to 0.01 Å, which is averaged out in the structure that is given."]}, "run_times": {"this_property": ["r²SCAN+U single point, 13 runs (spin-polarised): from 11 s (26 atoms, 50 k-points) to 24 s (52 atoms, 24 k-points) on 16 vCPUs, summing to 3.8 min.", "r²SCAN+U single point (26 atoms, 50 k-points, spin-polarised): 19 s on 4 vCPUs (AMD EPYC).", "UppASD, classical Heisenberg Monte Carlo temperature scan with the model's ground state (3 spins and 27 couplings per cell, supercells of some thousands of spins): 66 s on 16 vCPUs (AMD EPYC).", "Together these used 80 vCPU-minutes."]}}